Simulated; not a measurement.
{"material": "amorphous Si₈₄Sr₁₆ oxynitride with 73% N", "nominal_atomic_percent": {"N": 41.91, "O": 15.5, "Si": 35.78, "Sr": 6.81}, "how_its_cells_were_made": "The learned potential PET-MAD-S 1.6 cooled 6 melts of about 101 atoms (starting temperature 3600 to 4100 K) at 79 to 90 K/ps, with its pressure corrected to DFT's, to 45% of their starting temperature, and then to 300 K in a few ps. VASP, in r²SCAN+rVV10 without spin, then relaxed each glass's atoms and volume at 0 K. Springs kept the hot anions from pairing. So fast a quench leaves more disorder than a real glass has, and the composition may really crystallise or unmix.", "cell": "Number 2 of 6. One cell's values scatter about the glass's.", "atoms_in_the_cell": {"N": 42, "O": 16, "Si": 36, "Sr": 7}, "structure": {"method": "A learned potential's quench, last relaxed in r²SCAN+rVV10 by our DFT code.", "cubic_cell_side_angstrom": 10.937, "positions_angstrom": {"N": [[2.61, 5.1, 2.72], [1.42, 1.86, 5.92], [10.14, 0.92, 9.36], [3.79, 0.36, 6.58], [7.55, 8.39, 9.14], [4.59, 8.62, 5.85], [4.64, 3.91, 0.81], [5.33, 7.83, 1.57], [6.42, 4.61, 7.69], [3.84, 1.14, 0.85], [0.99, 2.92, 3.47], [8.14, 9.81, 5.07], [1.76, 1.52, 8.33], [10.78, 6.98, 2.71], [7.65, 7.9, 0.94], [5.59, 9.86, 8.04], [7.1, 3.8, 5.05], [5.94, 10.07, 10.88], [9.79, 9.32, 10.6], [1.61, 7.36, 4.92], [6.04, 5.84, 10.22], [6.97, 10.27, 2.5], [5.06, 6.93, 7.61], [4.05, 6.01, 4.89], [3.87, 2.54, 3.16], [6.4, 1.91, 1.29], [7.55, 0.47, 9.23], [0.37, 7.8, 8.34], [2.67, 7.69, 2.54], [6.96, 3.15, 10.05], [3.28, 9.44, 0.49], [0.17, 3.93, 7.48], [1.14, 7.87, 0.2], [7.76, 1.38, 3.74], [5.59, 2.02, 7.79], [8.47, 2.55, 7.71], [1.51, 10.03, 9.47], [1.49, 9.93, 6.75], [0.71, 0.45, 0.33], [10.79, 9.14, 4.86], [8.64, 0.95, 0.77], [6.81, 6.57, 5.59]], "O": [[0.91, 9.53, 1.94], [2.76, 10.02, 4.48], [8.93, 3.79, 2.96], [2.85, 3.79, 7.39], [9.74, 2.94, 5.32], [2.03, 4.16, 0.28], [4.09, 0.43, 9.37], [8.77, 5.05, 6.82], [3.55, 6.42, 0.4], [9.59, 6.85, 10.24], [9.78, 6.6, 5.13], [3.06, 8.33, 8.16], [9.55, 0.09, 6.88], [10.48, 0.69, 4.39], [5.48, 10.88, 4.6], [6.88, 5.27, 1.41]], "Si": [[10.85, 7.43, 4.34], [3.66, 7.89, 1.19], [0.22, 2.13, 4.75], [7.09, 10.7, 4.19], [6.39, 6.74, 0.74], [4.9, 0.52, 7.92], [1.55, 8.99, 8.18], [6.74, 9.85, 9.31], [9.92, 0.09, 10.89], [5.16, 6.94, 5.74], [6.87, 3.01, 8.27], [5.97, 5.97, 8.56], [1.0, 7.89, 1.92], [8.93, 0.94, 8.18], [0.87, 0.66, 9.51], [7.55, 0.93, 2.11], [7.25, 5.05, 6.15], [6.47, 9.16, 1.34], [4.57, 8.56, 7.58], [2.85, 6.55, 3.83], [4.71, 2.31, 1.64], [1.52, 9.11, 5.23], [4.3, 10.73, 10.91], [4.22, 10.17, 5.31], [2.53, 3.49, 3.24], [8.24, 2.99, 4.17], [7.33, 1.56, 10.7], [10.86, 7.91, 9.98], [9.57, 3.65, 6.95], [8.56, 8.14, 10.47], [1.52, 9.67, 0.26], [9.68, 10.43, 5.27], [1.46, 2.94, 7.32], [2.1, 0.58, 6.87], [3.2, 4.96, 1.03], [6.2, 4.31, 0.19]], "Sr": [[2.06, 0.58, 2.55], [1.81, 6.01, 7.2], [10.84, 4.53, 1.63], [3.53, 2.82, 9.65], [8.15, 6.21, 3.39], [8.8, 7.89, 6.9], [4.7, 3.09, 5.65]]}}, "density": {"method": "The volume that VASP's r²SCAN+rVV10 gave after the learned potential's quench.", "known_error": "It was 4% from the measured density (root mean square) in 45 oxide glasses and dense films.", "g_per_cm3": 3.13}, "thermal_conductivity": {"method": "Calculated by the harmonic theory of Allen and Feldman, in r²SCAN+rVV10 without spin, by our plane-wave PAW DFT code. That relaxed the cell's atoms again at its volume, to 0.003 eV/Å, and found its force constants by perturbation theory, at 500 eV and Γ. They were interpolated to 4×4×4 wavevectors, with the long-ranged forces of the Born charges. A mode's diffusivity sums its couplings to the others by the heat flux, and we gave that sum's delta function a Gaussian's standard deviation of 1.6 meV, which is four spacings of the lower half of the modes. The modes have Bose–Einstein statistics, and the structure is frozen at every temperature. Anharmonicity, the long free paths of sound waves, any electrons' heat and a film's interfaces are left out.", "known_error": "It usually reads low, and it failed its check on films. For about 55 bulk oxide glasses at room temperature, it gave a median 0.8 of the measured value, and 0.65 to 1.1 for eight in ten. About a quarter of those were measured as diffusivities, which we multiplied by our own heat capacities. For 19 oxide and nitride films the median was 0.8 too, but that range was 0.5 to 1.6, and it predicted the changes between one laboratory's films no better than assuming none. In–Zn and In–Ga–Zn oxides read 0.45 to 0.75, and no oxide of Hf or Zr could be checked. Other temperatures are nearly unchecked, and the cold values can be much lower still, as Si₃N₄'s was at 100 K.", "at_300_k_w_per_m_k": 0.965, "along_x_y_and_z_at_300_k_w_per_m_k": [1.04, 0.975, 0.877], "by_temperature_w_per_m_k": {"100 K": 0.389, "150 K": 0.598, "200 K": 0.757, "250 K": 0.876, "300 K": 0.965, "400 K": 1.09, "500 K": 1.16, "600 K": 1.21}}, "dielectric_response": {"method": "Perturbation theory in r²SCAN+rVV10 by our DFT code, on a shifted 2×2×2 mesh, with the ions' part from the harmonic modes at Γ. One soft mode can dominate that part in a cell.", "known_error": "These weren't themselves checked against measurements. In 356 oxide cells both constants were a median 2% above those of a method in VASP, whose static constant erred by about 25% against measured oxides. That one was 1.6 to 1.8 times too high for five of nine films with much La or Zr, and only 0.4 to 0.6 of the four highest measured constants, those of Nb₂O₅, SrTa₂O₆, LaLuO₃ and a bismuth borate.", "electronic_dielectric_constant": 3.51, "static_dielectric_constant": 8.32, "mean_born_charges_e": {"N": -2.32, "O": -1.98, "Si": 3.1, "Sr": 2.5}}, "run_times": ["r²SCAN+rVV10 relaxation, perturbation theory with a field and Allen–Feldman sums in our DFT code (101 atoms): 378 s on 16 vCPUs (AMD EPYC)."]}